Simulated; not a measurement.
{"formula": "CuTaSe3", "space_group": "Pnma", "property": "spin–orbit splittings at the band edges", "method": {"name": "r²SCAN with spin–orbit coupling", "program": "dft", "known_error": "In our tests on 11 semiconductors with no atom heavier than tellurium, r²SCAN's split-off energies were typically 5% under the measured ones (in Carrier and Wei, arXiv:cond-mat/0403409), while its gaps are usually too narrow, and its spin splittings have had only one test against measurement (Sakano et al., arXiv:1205.3005)."}, "notes": ["The bands, and so the gap, were made self-consistent with spin–orbit coupling, with no atom moved.", "The crystal has an inversion, which with time reversal keeps every level twofold, so no band's spins are split.", "Coordinates of k are in the reciprocal axes of the conventional cell.", "The remaining notes are on the crystal's structure and ground state.", "r²SCAN puts Cu's and Ag's filled d levels too high, so such a compound's gap is typically 0.6 to 1.1 eV too narrow, and can close."], "structure": {"cell": {"a": 9.983, "b": 3.644, "c": 12.354}, "sites": [["Cu", "4c", 0.2254, 0.25, 0.2188], ["Ta", "4c", 0.3919, 0.25, 0.8674], ["Se", "4c", 0.282, 0.25, 0.4045], ["Se", "4c", 0.4181, 0.25, 0.0984], ["Se", "4c", 0.4197, 0.25, 0.673]], "relaxed_in": "r²SCAN", "starting_structure": "a calculated one from the Alexandria database"}, "values": {"r²SCAN_gap_without_the_coupling_eV": 0.37, "r²SCAN_gap_with_the_coupling_eV": 0.34, "valence_top_at": "Γ", "conduction_bottom_at": "zone-boundary point k = (0, 0, 0.5)", "valence_spin_splitting_meV": 0, "valence_spin_splitting_coefficient_α_eV_Å": 0, "conduction_spin_splitting_meV": 0, "conduction_spin_splitting_coefficient_α_eV_Å": 0}, "ground_state": {"method": "r²SCAN", "program": "dft", "energy_above_hull_meV_per_atom": 0, "magnetic_order": "none"}, "notes_on_the_results": {"notes": ["Without the coupling, neither edge is a threefold level that lies clear of the other bands, so no split-off energy is given."]}, "run_times": {"this_property": ["r²SCAN+SOC single point with band energies (20 atoms, 40 k-points, with a search for the band edges over many further k-points): 45 s on 16 vCPUs (AMD EPYC)."]}}